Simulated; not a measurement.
{"formula": "Ni2VGa", "space_group": "Fm-3m", "property": "relaxed structure and ground state", "method": {"name": "PBE", "program": "dft", "in_general": "The crystal is relaxed with density functional theory in a plane-wave PAW code, using PBE, a GGA functional, with spin. DFT starts from a learned potential's guess (PET-MAD or PET-OMat) where that lies near the starting structure, and from the starting structure too where the guess goes far. A few collinear magnetic orders are tried wherever a moment survives, and the relaxation keeps the starting symmetry unless such an order lowers it. All this is at 0 K, for perfectly ordered crystals, without zero-point energy, spin–orbit coupling, a Hubbard U or long-range dispersion forces."}, "structure": {"cell": {"a": 5.804}, "sites": [["Ni", "8c", 0.25, 0.25, 0.25], ["V", "4a", 0, 0, 0], ["Ga", "4b", 0.5, 0.5, 0.5]], "relaxed_in": "PBE", "starting_structure": "a measured one from the Crystallography Open Database", "before_relaxation": {"space_group": "Fm-3m", "cell": {"a": 5.806}, "sites": [["Ni", "8c", 0.25, 0.25, 0.25], ["V", "4a", 0, 0, 0], ["Ga", "4b", 0.5, 0.5, 0.5]]}}, "values": {"volume_Å3_per_atom": 12.22, "density_g_per_cm3": 8.09, "formation_energy_eV_per_atom": -0.285, "band_gap_eV": 0.0, "magnetic_order": "none"}, "measured": ["Measured at an unlisted temperature: a = 5.806 Å (Dopovidi Akademii Nauk Ukrains'koi RSR, page 1329, 1962; COD 1522462). The relaxed volume is 0.1% smaller."], "notes_on_the_results": {"notes": ["Relaxed Ni₂VGa: space group Fm-3m, 4 atoms in the primitive cell, 12.22 Å³ per atom, 8.09 g/cm³", "Neighbours: Ni has 4 Ga at 2.51 Å, 4 V at 2.51 Å and 6 Ni at 2.90 Å. V has 8 Ni at 2.51 Å and 6 Ga at 2.90 Å. Ga has 8 Ni at 2.51 Å and 6 V at 2.90 Å.", "Formation energy: −0.285 eV per atom, from ferromagnetic fcc Ni (space group Fm-3m), bcc V (space group Im-3m) and α-Ga (space group Cmce).", "Magnetism: no moments. No lower state came from starting with parallel or opposed spins.", "Band gap (PBE): none, so it is a metal. The density of states at the Fermi level, averaged over about 0.1 eV, is 0.85 per eV per atom."]}, "run_times": {"this_calculation": ["PBE single point, 13 runs: from 4 s (4 atoms, 9×9×9 k-mesh, light settings) to 12 s (8 atoms, 432 k-points, spin-polarised, light settings) on 4 vCPUs (Intel Xeon), summing to 90 s.", "PBE relaxation, 2 runs (4 atoms): 10 s (9×9×9 k-mesh, 5 steps) and 10 s (16×16×16 k-mesh, 4 steps) on 4 vCPUs (Intel Xeon).", "PBE single point with band energies (4 atoms, 1,024 k-points, bands at 145 k-points): 11 s on 4 vCPUs (Intel Xeon).", "Together these used 8.1 vCPU-minutes."]}}